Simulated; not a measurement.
{"formula": "Ga6GeTe10", "space_group": "C2", "property": "spin–orbit splittings at the band edges", "method": {"name": "r²SCAN with spin–orbit coupling", "program": "dft", "known_error": "In our tests on 11 semiconductors with no atom heavier than tellurium, r²SCAN's split-off energies were typically 5% under the measured ones (in Carrier and Wei, arXiv:cond-mat/0403409), while its gaps are usually too narrow, and its spin splittings have had only one test against measurement (Sakano et al., arXiv:1205.3005)."}, "notes": ["The bands, and so the gap, were made self-consistent with spin–orbit coupling, with no atom moved.", "Coordinates of k are in the reciprocal axes of the conventional cell.", "The remaining notes are on the crystal's structure and ground state.", "Without spin–orbit coupling, a narrow gap in r²SCAN+rVV10 of a compound of Sb, Te, Hg or Tl can be too wide as well as too narrow.", "With spin–orbit coupling a gap in r²SCAN+rVV10 is usually too narrow, so it needn't be nearer the real one than the gap without."], "caution": "The crystal's structure or ground state is in some doubt; see the notes after the results.", "structure": {"cell": {"a": 14.558, "b": 14.305, "c": 10.176, "beta": 90.04}, "sites": [["Ga", "4c", 0.0408, 0, 0.1661], ["Ga", "4c", 0.0448, 0.4883, 0.6701], ["Ga", "4c", 0.1394, 0.7993, 0.9295], ["Ga", "4c", 0.2078, 0.4187, 0.3779], ["Ga", "4c", 0.2192, 0.1357, 0.3379], ["Ga", "4c", 0.2481, 0.369, 0.7487], ["Ge", "4c", 0.1373, 0.6525, 0.2547], ["Te", "2a", 0, 0.6949, 0], ["Te", "2b", 0, 0.6164, 0.5], ["Te", "4c", 0.059, 0.1705, 0.242], ["Te", "4c", 0.0864, 0.8756, 0.3406], ["Te", "4c", 0.0992, 0.4583, 0.1786], ["Te", "4c", 0.1184, 0.3335, 0.5691], ["Te", "4c", 0.1281, 0.9817, 0.9336], ["Te", "4c", 0.1704, 0.7841, 0.6714], ["Te", "4c", 0.1822, 0.5331, 0.8286], ["Te", "4c", 0.2085, 0.0791, 0.5864], ["Te", "4c", 0.2252, 0.2359, 0.923]], "relaxed_in": "r²SCAN+rVV10", "starting_structure": "a guess, made by putting other elements into another crystal's structure, and relaxing or resizing it with learned potentials"}, "values": {"r²SCAN_gap_without_the_coupling_eV": 1.07, "r²SCAN_gap_with_the_coupling_eV": 0.91, "valence_top_at": "near k = (0, 0.33, 0)", "conduction_bottom_at": "near k = (0.04, 0.54, −0.27)", "valence_spin_splitting_meV": 110, "valence_spin_splitting_coefficient_α_eV_Å": 0.41, "conduction_spin_splitting_meV": 73}, "ground_state": {"method": "r²SCAN+rVV10", "program": "dft", "energy_above_hull_meV_per_atom": 6, "magnetic_order": "none"}, "notes_on_the_results": {"notes": ["Without the coupling, neither edge is a threefold level that lies clear of the other bands, so no split-off energy is given.", "Spins at the valence edge: the band's two branches lie 115 meV apart. The edge lies 0.146 Å⁻¹ from Γ, where time reversal makes them meet, and 45 meV higher than the band there. Near Γ they part by 2αk, with a linear coefficient α of 0.41 eV Å along [0 1 0], 0.19 roughly along [1 0 3], and next to nothing at right angles to both. The spins keep mostly to one axis, along [0 1 0]. Their component along it makes up 98% of their squared length, with each direction of k weighted by its splitting squared. But the spin–orbit field that splits the branches keeps less to one axis than the spins do, since they follow it more fully along some axes than along others. The field's share, which is the largest α² over the sum of α² along α's three principal axes, is 82%, and counts as the overall share. Rashba's pattern makes up 0% of the spins' squared length, with the same weights.", "Spins at the conduction edge: the band's two branches lie 73 meV apart. The edge is a valley away from the k-points at which time reversal makes them meet, so it has no linear coefficient. Of such points the band comes nearest to the edge at the zone-boundary point k = (0.5, 0.5, 0), 145 meV higher, near which its branches part by 2αk, with α of 0.39 eV Å along [3 1 1] and 0.08 across it.", "The remaining notes are on the crystal's structure and ground state.", "The ground state's band edges weren't searched for again with spin–orbit coupling, so its gap with that may be too wide."]}, "run_times": {"this_property": ["r²SCAN single point (34 atoms, 12 k-points): 2.4 min on 4 vCPUs (Intel Xeon).", "r²SCAN single point (34 atoms, 36 k-points): 72 s on 16 vCPUs (Intel Xeon).", "r²SCAN single point with band energies, 5 runs (34 atoms, 12 k-points): from 18 s (bands at 15 k-points) to 64 s (bands at 30 k-points) on 16 vCPUs, summing to 3.6 min.", "r²SCAN+SOC single point with band energies (34 atoms, 12 k-points, with a search for the band edges over many further k-points): 10 min on 16 vCPUs (Intel Xeon).", "Together these used 4.2 vCPU-hours."]}}